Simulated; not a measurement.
{"formula": "Sc2FeCu", "space_group": "Fm-3m", "property": "Bader charges", "method": {"name": "r²SCAN, with Bader's analysis of the density", "program": "our DFT code", "known_error": "In our tests on over 100 crystals, our DFT code's and VASP's mean charges of an element differed by 0.01 e in the median, and by about 0.3 e at most, in perchlorates, where our DFT code's match a calculation with all the electrons."}, "notes": ["A Bader charge is not an oxidation state: in a salt it's usually smaller, and in an alloy it also counts how the atoms share the space.", "Our own script averages the atoms' charges, and gives any maximum of the density on a bond between two like atoms of a non-metal or metalloid to those atoms.", "Electrons between the atoms, as in an electride, count as an atom's unless the density has a maximum there.", "The remaining notes are on the crystal's structure and ground state.", "r²SCAN puts the magnetic metals Cr, Fe and Co too low in energy beside many of their compounds, so one that has been made can seem unstable, most of all where that element is among its competing phases.", "r²SCAN can give a metal moments that are too large, or that the real one lacks, and can choose the wrong order."], "caution": "The crystal's structure or ground state is in some doubt; see the notes after the results.", "structure": {"cell": {"a": 6.407}, "sites": [["Sc", "8c", 0.25, 0.25, 0.25], ["Fe", "4a", 0, 0, 0], ["Cu", "4b", 0.5, 0.5, 0.5]], "relaxed_in": "r²SCAN", "starting_structure": "a calculated one from the Alexandria database"}, "values": {"mean_charges_e": {"Sc": 1.42, "Fe": -1.41, "Cu": -1.43}, "mean_basin_volumes_Å3": {"Sc": 11.3, "Fe": 21.9, "Cu": 21.2}}, "ground_state": {"method": "r²SCAN", "program": "our DFT code", "energy_above_hull_meV_per_atom": 153, "magnetic_order": "antiferromagnetic"}, "notes_on_the_results": {"notes": ["The remaining notes are on the crystal's structure and ground state.", "In its magnetic order, a distortion strains the crystal by up to 0.4%, which is averaged out in the structure that is given."]}, "run_times": {"this_property": ["Our DFT code, r²SCAN single point with Bader charges (8 atoms, 640 k-points, spin-polarised): 82 s on 4 vCPUs (Intel Xeon)."]}}